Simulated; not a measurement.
{"formula": "PrNiP", "space_group": "P6_3/mmc", "property": "relaxed structure and formation energy", "method": {"name": "r²SCAN", "program": "our DFT code", "known_error": "On compounds of trivalent lanthanides with 4f in the core in our tests, it missed measured volumes by 1.5% and five formation enthalpies by 0.1 eV per atom on average. Its competing phases and elements may have used one too. Put on one zero, their energies agreed within 0.13 meV per atom in nine of ten, but about one magnetic run in fifty ended in another state."}, "notes": ["A learned potential took the relaxation's first steps, and DFT finished it. No distortion of lower symmetry was looked for, except any that an order of spins or orbitals brings, so the crystal may be unstable against one.", "The hull is built from a list of measured and predicted phases of these elements, in the same method. Most of those were relaxed by a learned potential and then loosely by DFT, which in a few left the potential's cell as it was.", "The states at the Fermi level are averaged over about 0.1 eV.", "A label such as Pr1 counts that element's sites, in the structure's order.", "The formation energy is relative to double hcp Pr, ferromagnetic fcc Ni and black P (measured enthalpies usually start from red P or else from white P, which lies higher).", "The relaxed crystal is itself among the listed phases, one from the Materials Project.", "Pr is calculated as trivalent, with its 4f electrons held in the core, so their moment and levels are left out. Its PAW file is pslibrary's, regenerated with an added f projector that was set by agreement with VASP.", "Holding 4f in the core leaves false steps in formation energy from one lanthanide to the next. The energy above the hull mostly cancels these steps. A frozen 4f shell overstates the lanthanides' contraction. In our r²SCAN tests against measured cells, insulators' volumes were typically 2% too large with Pr or Nd and 1 to 2% too small with Dy to Tm, against 0.5% too large with Y, La or Lu."], "values": {"formation_energy_eV_per_atom": -1.233, "energy_above_hull_meV_per_atom": 11, "band_gap_eV": 0.0, "states_at_fermi_level_per_eV_per_atom": 0.64, "unenhanced_sommerfeld_coefficient_mJ_per_K2_per_mol_of_atoms": 1.52, "density_g_per_cm3": 6.84, "volume_Å3_per_atom": 18.65, "magnetic_order_without_4f_moments": "none", "dimensions_of_bonding": 3, "is_polar": false, "nearest_neighbours_Å": {"Ni–P": 2.29, "Pr–Ni": 3.07, "Pr–P": 3.07}, "neighbours": {"Pr1": "6 Ni at 3.07 Å and 6 P at 3.08 Å [PrP₆ octahedron, angles 80 to 100°]", "Pr2": "6 P at 3.07 Å and 6 Ni at 3.09 Å [PrP₆ trigonal prism]", "Ni": "3 P at 2.29 Å and 6 Pr (3 at 3.07 and 3 at 3.09 Å) [NiP₃ trigonal plane]", "P": "3 Ni at 2.29 Å and 6 Pr (3 at 3.07 and 3 at 3.08 Å) [PNi₃Pr₆ tricapped trigonal prism]"}, "shortest_distances_of_other_pairs_Å": {"Pr–Pr": 3.96, "Ni–Ni": 3.96}, "lowest_mixture_of_other_formulas": [{"formula": "Pr2NiP2", "space_group": "P6_3/mmc", "share_of_atoms": 0.667, "formation_energy_eV_per_atom": -1.422, "structure_is_from": "Alexandria"}, {"formula": "Pr8Ni18P11", "space_group": "P-6m2", "share_of_atoms": 0.224, "formation_energy_eV_per_atom": -0.955, "structure_is_from": "the Materials Project"}, {"formula": "PrNi5", "space_group": "P6/mmm", "share_of_atoms": 0.109, "formation_energy_eV_per_atom": -0.221, "structure_is_from": "the Materials Project"}], "energy_above_that_mixture_meV_per_atom": -46}, "structure": {"cell": {"a": 3.963, "c": 16.455}, "sites": [["Pr", "2a", 0, 0, 0], ["Pr", "2b", 0, 0, 0.25], ["Ni", "4f", "1/3", "2/3", 0.124], ["P", "4f", "1/3", "2/3", 0.6254]], "relaxed_in": "r²SCAN", "before_relaxation": {"source": "a calculated one from the Materials Project", "space_group": "P6_3/mmc", "cell": {"a": 3.966, "c": 16.398}, "sites": [["Pr", "2a", 0, 0, 0], ["Pr", "2b", 0, 0, 0.25], ["Ni", "4f", "1/3", "2/3", 0.1244], ["P", "4f", "1/3", "2/3", 0.6253]]}}, "notes_on_the_results": {"notes": ["The crystal lies 11 meV per atom above another structure of this formula, in space group P6_3/mmc too but with its atoms arranged differently. That structure has a formation energy of −1.243 eV per atom and 18.6 Å³ per atom, and is listed with 6 atoms in its primitive cell. On its own mesh of k-points, that structure's gap is zero in r²SCAN.", "No lower state came from starting with parallel or opposed spins."]}, "run_times": {"relaxation_and_ground_state": ["The learned potential PET-OMat, first guess at the structure, which DFT may not use (12 atoms): 10 s on 4 vCPUs (Intel Xeon).", "Our DFT code, r²SCAN single point, 9 runs (12 atoms): from 12 s (243 k-points, light settings) to 59 s (243 k-points, spin-polarised, light settings) on 4 vCPUs (AMD EPYC), summing to 4.8 min.", "Our DFT code, r²SCAN single point, 2 runs (24 atoms, 150 k-points, spin-polarised, light settings): 24 to 25 s each on 16 vCPUs (AMD EPYC).", "Our DFT code, r²SCAN relaxation, 2 runs (12 atoms): 11 s (300 k-points, 6 steps) and 13 s (507 k-points, 4 steps) on 16 vCPUs (AMD EPYC).", "Our DFT code, r²SCAN single point with band energies (12 atoms, 300 k-points, bands at 114 k-points): 11 s on 16 vCPUs (AMD EPYC).", "Together these used 42 vCPU-minutes."]}}